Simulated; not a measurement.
{"material": "amorphous Al₀.₈B₀.₂O₁.₅ on GaN", "family": "amorphous insulators on GaN and silicon carbide", "design": {"channel": "GaN", "host": "Al", "guest": "B", "share": 0.2, "nitrogen": 0}, "what": "one cell of amorphous Al₀.₈B₀.₂O₁.₅", "formula": "Al40B10O75", "method": "Quenched from the melt with the learned potential PET-MAD, which also gave the vibrations, and relaxed with its cell in r²SCAN (our DFT code). The gap with vibrations is from one snapshot, so its difference from the gap at rest is noisy. A gap is at Γ. It passes over one filled level for every 20 anions, and up to as many empty ones that are spread over fewer than ten atoms. Our DFT code is version 0.2.0, and VASP is version 6.6.1, in our patched build r10. PET-MAD gives forces in two ways, as the gradient of its energy and by a quicker direct prediction, which needn't agree with it. This cell was quenched with the gradient, and the glasses in the method's own check against measurements with the direct forces. The optical permittivity is from r²SCAN in VASP.", "check_against_measurements": {"summary": "Barriers for holes were compared with 18 photoemission values from three groups, mostly of simple oxides on GaN. A change of insulator within one group's values was 0.63 eV off, against 1.03 eV for predicting no change, but among the metal oxides alone it was hardly better than predicting no change. Barriers for electrons failed the same check (1.6 eV off, no better than no change), and oxynitrides, the interface's own dipole and the other properties are unchecked.", "properties": {"barrier for holes": {"bar": "missed, with an error in a change of 0.63 eV, where 0.5 was allowed and predicting no change gives 1.03", "least_change_taken_as_resolved": "0.65 eV"}}, "failed": {"barrier for electrons": "an error in a change of 1.63 eV, against a bar of 0.50 and 1.60 for predicting no change"}}, "known_limit": "Against 12 measured cases on GaN and SiC, ten of this method's conduction edges were within about 0.8 eV, as often high as low. MgO's was about 3 eV too low, and that of an oxide of Al and Ti 1.5 eV too high. So a change in the barrier for electrons between insulators was no better than predicting none.", "caveats": ["By our own rule, a cell is partly crystallised if its cations' strongest Bragg peak is over half a perfect crystal's. Glassy ones have 0.15 to 0.4 of it, and some lie between.", "The hybrid's gaps of these glasses can miss those of real films by about 2 eV either way. Silica's is 9.9 eV against a measured 8.9 (Afanas'ev and Stesmans, 2000), and MgO's barriers on GaN are 2.3 eV for holes and 0.1 for electrons, against a measured 1.2 and 2.8 (Supardan and colleagues, 2019)."], "quench_ps": 14.1, "partly_crystallised": false, "density_g_cm3": 2.352, "optical_permittivity_zz": 2.341, "gap_ev": {"r2scan": 4.64, "hse06": 5.693, "dielectric_dependent_pbe0": 8.213, "dielectric_dependent_pbe0_with_vibrations": 7.88}, "cations": {"Al": {"anions_around": 4.325, "median_bond_angstrom": 1.796}, "B": {"anions_around": 2.9, "median_bond_angstrom": 1.366}}, "largest_force_left_ev_angstrom": 0.036, "structure_from_learned_potential": {"lattice_angstrom": [[11.872, 0.0, 0.0], [0.0, 11.872, 0.0], [0.0, 0.0, 11.872]], "sites_fractional": [["O", 0.2942, 0.0587, 0.3222], ["O", 0.1183, 0.6637, 0.5148], ["O", 0.9074, 0.8123, 0.4295], ["O", 0.4662, 0.6559, 0.6969], ["Al", 0.3923, 0.708, 0.9635], ["B", 0.0278, 0.2913, 0.3335], ["Al", 0.807, 0.793, 0.5422], ["Al", 0.8317, 0.5394, 0.155], ["O", 0.121, 0.3036, 0.2611], ["O", 0.9686, 0.9443, 0.8309], ["Al", 0.2363, 0.5395, 0.987], ["B", 0.6498, 0.0353, 0.7179], ["B", 0.5511, 0.2704, 0.9184], ["O", 0.7826, 0.6483, 0.5193], ["O", 0.068, 0.8542, 0.5966], ["O", 0.1497, 0.2709, 0.6316], ["O", 0.3997, 0.2588, 0.6451], ["Al", 0.7937, 0.5093, 0.587], ["Al", 0.016, 0.4695, 0.0364], ["Al", 0.9935, 0.2486, 0.8972], ["O", 0.8015, 0.646, 0.2675], ["Al", 0.4438, 0.719, 0.369], ["Al", 0.0106, 0.2974, 0.5687], ["Al", 0.1542, 0.3068, 0.1153], ["O", 0.1789, 0.9098, 0.1765], ["Al", 0.3982, 0.7359, 0.5903], ["Al", 0.0595, 0.7859, 0.4505], ["Al", 0.2014, 0.9387, 0.5736], ["O", 0.0888, 0.5668, 0.9449], ["O", 0.9821, 0.5296, 0.1762], ["O", 0.6849, 0.2547, 0.3002], ["O", 0.0718, 0.8021, 0.0039], ["O", 0.9298, 0.243, 0.3094], ["Al", 0.0888, 0.1458, 0.6895], ["O", 0.0427, 0.7172, 0.2985], ["B", 0.4058, 0.4121, 0.8774], ["O", 0.5568, 0.0574, 0.6729], ["O", 0.0522, 0.3369, 0.4354], ["Al", 0.6652, 0.3081, 0.1473], ["B", 0.9217, 0.4297, 0.7349], ["O", 0.534, 0.7041, 0.9403], ["O", 0.6286, 0.586, 0.0788], ["O", 0.603, 0.7231, 0.3922], ["Al", 0.1629, 0.7169, 0.6513], ["Al", 0.8475, 0.0211, 0.8703], ["Al", 0.8194, 0.581, 0.8861], ["Al", 0.7557, 0.1631, 0.9964], ["O", 0.3583, 0.5955, 0.0575], ["Al", 0.8123, 0.1742, 0.2607], ["O", 0.9256, 0.84, 0.1712], ["O", 0.1706, 0.4551, 0.0972], ["O", 0.1662, 0.0196, 0.7026], ["O", 0.2502, 0.2062, 0.0813], ["O", 0.2701, 0.0593, 0.5216], ["O", 0.6617, 0.5013, 0.6473], ["O", 0.4467, 0.6356, 0.2438], ["O", 0.2471, 0.589, 0.6545], ["O", 0.3474, 0.806, 0.2904], ["Al", 0.7069, 0.3953, 0.3395], ["O", 0.1866, 0.519, 0.346], ["Al", 0.5438, 0.536, 0.1969], ["Al", 0.4596, 0.1633, 0.7331], ["Al", 0.0809, 0.7973, 0.1554], ["O", 0.2764, 0.4207, 0.4991], ["O", 0.3646, 0.1008, 0.8216], ["O", 0.9635, 0.1684, 0.621], ["O", 0.8634, 0.5044, 0.0083], ["Al", 0.3323, 0.7045, 0.1701], ["O", 0.7516, 0.4253, 0.1964], ["O", 0.2939, 0.6635, 0.8668], ["O", 0.2003, 0.9728, 0.9408], ["O", 0.8867, 0.7057, 0.9059], ["O", 0.8625, 0.1721, 0.8909], ["O", 0.7693, 0.0116, 0.0016], ["Al", 0.2795, 0.9405, 0.0637], ["O", 0.9198, 0.4096, 0.6187], ["O", 0.4805, 0.823, 0.4985], ["O", 0.5308, 0.3869, 0.1692], ["Al", 0.2846, 0.2889, 0.5675], ["Al", 0.1084, 0.5799, 0.2407], ["O", 0.6799, 0.863, 0.5186], ["O", 0.6324, 0.2545, 0.0031], ["Al", 0.5781, 0.5605, 0.7444], ["O", 0.0749, 0.7376, 0.771], ["O", 0.9728, 0.3665, 0.8112], ["O", 0.5679, 0.2207, 0.8208], ["O", 0.8184, 0.0317, 0.2458], ["B", 0.43, 0.3264, 0.198], ["Al", 0.87, 0.9755, 0.1236], ["Al", 0.057, 0.9419, 0.9549], ["O", 0.4351, 0.2178, 0.1628], ["Al", 0.2356, 0.5633, 0.4904], ["Al", 0.3434, 0.5717, 0.7628], ["Al", 0.253, 0.9202, 0.3086], ["Al", 0.2283, 0.07, 0.8332], ["O", 0.9811, 0.0255, 0.0422], ["O", 0.3699, 0.046, 0.0956], ["O", 0.1828, 0.679, 0.1566], ["B", 0.5939, 0.8096, 0.4737], ["Al", 0.2379, 0.3689, 0.3561], ["O", 0.3614, 0.6486, 0.4725], ["O", 0.1023, 0.164, 0.8407], ["Al", 0.8966, 0.7589, 0.2911], ["O", 0.7905, 0.2227, 0.1216], ["O", 0.0302, 0.3159, 0.0252], ["O", 0.7805, 0.4612, 0.4431], ["O", 0.7417, 0.0121, 0.7657], ["O", 0.2789, 0.8158, 0.629], ["Al", 0.7115, 0.6075, 0.392], ["B", 0.6077, 0.625, 0.9723], ["O", 0.3513, 0.8116, 0.0576], ["O", 0.2954, 0.445, 0.8813], ["O", 0.4588, 0.3375, 0.9443], ["Al", 0.0312, 0.6969, 0.9069], ["O", 0.3485, 0.3778, 0.2544], ["O", 0.463, 0.4773, 0.798], ["Al", 0.9807, 0.8441, 0.7183], ["B", 0.2812, 0.113, 0.4209], ["B", 0.3481, 0.1552, 0.1151], ["O", 0.8589, 0.5247, 0.7538], ["O", 0.6673, 0.5796, 0.877], ["O", 0.6112, 0.5131, 0.33], ["O", 0.2759, 0.2302, 0.4258], ["O", 0.1662, 0.8862, 0.4224], ["O", 0.8506, 0.8123, 0.6749]]}, "structure_after_r2scan": {"lattice_angstrom": [[11.683, 0.266, -0.141], [0.266, 11.981, 0.035], [-0.141, 0.035, 12.051]], "sites_fractional": [["O", 0.2807, 0.0576, 0.3252], ["O", 0.1153, 0.6665, 0.5144], ["O", 0.8998, 0.8157, 0.4244], ["O", 0.4719, 0.6558, 0.6914], ["Al", 0.3825, 0.7149, 0.9579], ["B", 0.0311, 0.2894, 0.3357], ["Al", 0.8004, 0.7956, 0.5337], ["Al", 0.8369, 0.5392, 0.1586], ["O", 0.1246, 0.3086, 0.2667], ["O", 0.9747, 0.9428, 0.8234], ["Al", 0.236, 0.5276, 0.9889], ["B", 0.6593, 0.0324, 0.7306], ["B", 0.5513, 0.2731, 0.9213], ["O", 0.7794, 0.6511, 0.5131], ["O", 0.0632, 0.8582, 0.5956], ["O", 0.1499, 0.2717, 0.6329], ["O", 0.4016, 0.2524, 0.6539], ["Al", 0.7965, 0.5138, 0.5795], ["Al", 0.0215, 0.4698, 0.0407], ["Al", 0.9939, 0.2515, 0.9007], ["O", 0.8024, 0.6479, 0.2651], ["Al", 0.4349, 0.7118, 0.3649], ["Al", 0.0087, 0.3048, 0.5689], ["Al", 0.1542, 0.3004, 0.1223], ["O", 0.1701, 0.9119, 0.1742], ["Al", 0.3976, 0.7334, 0.5852], ["Al", 0.0548, 0.7906, 0.4509], ["Al", 0.1964, 0.9395, 0.5743], ["O", 0.0895, 0.5657, 0.9476], ["O", 0.9903, 0.5289, 0.1799], ["O", 0.6953, 0.2578, 0.2993], ["O", 0.0792, 0.7957, 0.9984], ["O", 0.944, 0.2272, 0.3066], ["Al", 0.087, 0.1507, 0.6907], ["O", 0.0403, 0.7221, 0.3024], ["B", 0.4085, 0.4188, 0.8685], ["O", 0.5614, 0.05, 0.6863], ["O", 0.0425, 0.3403, 0.4353], ["Al", 0.6736, 0.3121, 0.1485], ["B", 0.9261, 0.4379, 0.7405], ["O", 0.5275, 0.7053, 0.9418], ["O", 0.6202, 0.5781, 0.0763], ["O", 0.5948, 0.7215, 0.3831], ["Al", 0.1615, 0.7176, 0.6503], ["Al", 0.8608, 0.0228, 0.8877], ["Al", 0.821, 0.5872, 0.892], ["Al", 0.7545, 0.1695, 0.9957], ["O", 0.3495, 0.6004, 0.0471], ["Al", 0.8208, 0.1689, 0.2601], ["O", 0.9207, 0.835, 0.1626], ["O", 0.1797, 0.4403, 0.0895], ["O", 0.1676, 0.0218, 0.7035], ["O", 0.2487, 0.1944, 0.0918], ["O", 0.2649, 0.0559, 0.5225], ["O", 0.6725, 0.5017, 0.6503], ["O", 0.4363, 0.6273, 0.2416], ["O", 0.2505, 0.5889, 0.6509], ["O", 0.3386, 0.8036, 0.2869], ["Al", 0.7156, 0.3961, 0.338], ["O", 0.1886, 0.5185, 0.3509], ["Al", 0.5407, 0.5326, 0.1937], ["Al", 0.4617, 0.156, 0.7439], ["Al", 0.0777, 0.7976, 0.1491], ["O", 0.2777, 0.4164, 0.5031], ["O", 0.3671, 0.0959, 0.8293], ["O", 0.9609, 0.1791, 0.6185], ["O", 0.8667, 0.5105, 0.0142], ["Al", 0.3258, 0.7034, 0.1653], ["O", 0.7612, 0.425, 0.1976], ["O", 0.2968, 0.6865, 0.8471], ["O", 0.2035, 0.9744, 0.9446], ["O", 0.8842, 0.7113, 0.9103], ["O", 0.8656, 0.1753, 0.8985], ["O", 0.7588, 0.0206, 0.003], ["Al", 0.2793, 0.9434, 0.0717], ["O", 0.924, 0.4223, 0.6239], ["O", 0.4711, 0.8191, 0.4918], ["O", 0.5312, 0.384, 0.1706], ["Al", 0.2858, 0.2856, 0.5718], ["Al", 0.1047, 0.5896, 0.2543], ["O", 0.6707, 0.8653, 0.5001], ["O", 0.6368, 0.2708, 0.004], ["Al", 0.5849, 0.5604, 0.7437], ["O", 0.0678, 0.734, 0.7654], ["O", 0.9752, 0.3648, 0.8119], ["O", 0.5705, 0.2106, 0.8334], ["O", 0.8254, 0.0276, 0.2417], ["B", 0.4347, 0.3208, 0.2014], ["Al", 0.8605, 0.9716, 0.1166], ["Al", 0.064, 0.9307, 0.9448], ["O", 0.4411, 0.2143, 0.1615], ["Al", 0.2365, 0.5611, 0.4943], ["Al", 0.3484, 0.5819, 0.7608], ["Al", 0.2426, 0.9203, 0.3098], ["Al", 0.2294, 0.0669, 0.8345], ["O", 0.9664, 0.0065, 0.0209], ["O", 0.3771, 0.0374, 0.1107], ["O", 0.177, 0.6757, 0.1616], ["B", 0.5845, 0.8088, 0.4624], ["Al", 0.243, 0.368, 0.3608], ["O", 0.3609, 0.6439, 0.4711], ["O", 0.1031, 0.1649, 0.841], ["Al", 0.8918, 0.7637, 0.2873], ["O", 0.7956, 0.2189, 0.1227], ["O", 0.0282, 0.315, 0.0301], ["O", 0.7868, 0.4635, 0.4404], ["O", 0.7558, 0.0155, 0.7768], ["O", 0.2763, 0.8137, 0.6258], ["Al", 0.7117, 0.6093, 0.3849], ["B", 0.6018, 0.6227, 0.9721], ["O", 0.3452, 0.8105, 0.0603], ["O", 0.2977, 0.4614, 0.8697], ["O", 0.4537, 0.3398, 0.9376], ["Al", 0.0306, 0.6956, 0.9015], ["O", 0.3542, 0.3689, 0.2628], ["O", 0.4706, 0.4795, 0.7947], ["Al", 0.9733, 0.8466, 0.7121], ["B", 0.2749, 0.1103, 0.424], ["B", 0.3533, 0.1476, 0.1241], ["O", 0.8704, 0.5354, 0.7657], ["O", 0.6671, 0.5806, 0.8791], ["O", 0.615, 0.5141, 0.3239], ["O", 0.2767, 0.2269, 0.4318], ["O", 0.159, 0.8885, 0.4227], ["O", 0.8427, 0.8177, 0.6649]]}, "run_times": ["r²SCAN and HSE06 on the channel's crystal in our DFT code (4 atoms): 11 s on 16 vCPUs (Intel Xeon).", "melt and quench of the insulator on the channel with PET-MAD, 10 runs (302 atoms): 842 to 2,410 s each on 16 vCPUs (AMD EPYC, Intel Xeon).", "r²SCAN relaxation of the stack in our DFT code, 10 runs (392 atoms): 344 to 1,268 s each on 16 vCPUs (AMD EPYC, Intel Xeon).", "melt, quench and vibrations of the glass with PET-MAD, on its energy's gradient, 6 runs (125 atoms): 3,114 to 3,451 s each on 4 vCPUs (Intel Xeon).", "r²SCAN relaxation of the glass in our DFT code, 6 runs (125 atoms): 137 to 640 s each on 16 vCPUs (AMD EPYC, Intel Xeon).", "levels of the glass in our DFT code, once with HSE06 and twice with dielectric-dependent PBE0, 6 runs (125 atoms): 153 to 411 s each on 16 vCPUs (AMD EPYC, Intel Xeon)."]}